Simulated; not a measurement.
{"series": "Core levels of the products of the adsorption of H2O on bare oxides", "what_changes": "the oxide", "about": "These values are gathered from the members' own records, and the series may have further members that aren't given here. A pair of members is compared in the methods that have both. The methods disagree on it if two put it in opposite orders, each by more than any stated margin, and it's otherwise too close to tell if one is within that margin. Signs are counted likewise. A percentage is null where the mean size is within the margin. Agreement between methods doesn't show that they're right.", "quantities": [{"quantity": "O 1s binding energy from the clean face's vacuum level, in eV", "methods_and_checks": ["Plane-wave PAW DFT in VASP 6.6.1, as the difference of total energies with and without a core hole, corrected on a surface for the hole's periodic images. Each functional takes the same structure, which r²SCAN+rVV10 in our DFT code relaxed, mostly from a learned potential's proposal. Each element's binding energies are tied to one measured line, so the functionals' agreement on their size shows little, and it's their changes between members that test them. The runs have a frozen core, and on our test molecules r²SCAN's 2p shifts of Al, Si, P and S were on average 6 to 7% larger than all-electron PySCF's, by up to 0.6 eV, and some metals' were off by as large a share or more. A small shift whose initial- and final-state parts nearly cancel can be off by a larger one. A member with unlike atoms of an element gives the sort that its note names. Unless the quantity names an element, that atom can be of another element from one member to the next, as the one that binds comes first. Outside metals each face has its own zero, its vacuum level, so a change of binding energy between faces includes that of their potentials, and spectra wouldn't show it as it stands. Members can differ in their site and coverage, and their own records have the known errors."], "members": [{"member": "bare monoclinic ZrO₂(-111)", "note": "1s of O in OH, bonded to H, and to Zr of the surface; its sort is unchecked against measurements", "r²SCAN": 535.87, "HSE06": 535.84, "PBEsol": 535.96}, {"member": "bare monoclinic HfO₂(-111)", "note": "1s of O in OH, bonded to H, and to Hf of the surface; its sort is unchecked against measurements", "r²SCAN": 536.11, "HSE06": 536.07, "PBEsol": 536.19}], "agreement": {"margin": 0.1, "all methods": {"on_each_member's_sign": {"agree": 2, "disagree": 0}, "on_each_pair's_order": {"agree": 1, "disagree": 0}}, "HSE06 against r²SCAN": {"on_each_member's_sign": {"agree": 2, "disagree": 0}, "on_each_pair's_order": {"agree": 1, "disagree": 0}, "mean_difference": -0.035, "mean_absolute_difference_as_percent_of_the_mean_size": 0.0, "mean_absolute_difference_in_changes_between_members_as_percent_of_their_mean_size": 4.2}, "PBEsol against r²SCAN": {"on_each_member's_sign": {"agree": 2, "disagree": 0}, "on_each_pair's_order": {"agree": 1, "disagree": 0}, "mean_difference": 0.085, "mean_absolute_difference_as_percent_of_the_mean_size": 0.0, "mean_absolute_difference_in_changes_between_members_as_percent_of_their_mean_size": 4.2}}}, {"quantity": "shift from free H2O's O bonded to 2 H, in eV", "methods_and_checks": ["Plane-wave PAW DFT in VASP 6.6.1, as the difference of total energies with and without a core hole, corrected on a surface for the hole's periodic images. Each functional takes the same structure, which r²SCAN+rVV10 in our DFT code relaxed, mostly from a learned potential's proposal. Each element's binding energies are tied to one measured line, so the functionals' agreement on their size shows little, and it's their changes between members that test them. The runs have a frozen core, and on our test molecules r²SCAN's 2p shifts of Al, Si, P and S were on average 6 to 7% larger than all-electron PySCF's, by up to 0.6 eV, and some metals' were off by as large a share or more. A small shift whose initial- and final-state parts nearly cancel can be off by a larger one. A member with unlike atoms of an element gives the sort that its note names. Unless the quantity names an element, that atom can be of another element from one member to the next, as the one that binds comes first. Outside metals each face has its own zero, its vacuum level, so a change of binding energy between faces includes that of their potentials, and spectra wouldn't show it as it stands. Members can differ in their site and coverage, and their own records have the known errors."], "members": [{"member": "bare monoclinic ZrO₂(-111)", "note": "1s of O in OH, bonded to H, and to Zr of the surface; counted from free H2O's O bonded to 2 H; its sort is unchecked against measurements", "r²SCAN": -4.03, "HSE06": -4.06, "PBEsol": -3.94}, {"member": "bare monoclinic HfO₂(-111)", "note": "1s of O in OH, bonded to H, and to Hf of the surface; counted from free H2O's O bonded to 2 H; its sort is unchecked against measurements", "r²SCAN": -3.79, "HSE06": -3.83, "PBEsol": -3.71}], "agreement": {"margin": 0.1, "all methods": {"on_each_member's_sign": {"agree": 2, "disagree": 0}, "on_each_pair's_order": {"agree": 1, "disagree": 0}}, "HSE06 against r²SCAN": {"on_each_member's_sign": {"agree": 2, "disagree": 0}, "on_each_pair's_order": {"agree": 1, "disagree": 0}, "mean_difference": -0.035, "mean_absolute_difference_as_percent_of_the_mean_size": 0.9, "mean_absolute_difference_in_changes_between_members_as_percent_of_their_mean_size": 4.2}, "PBEsol against r²SCAN": {"on_each_member's_sign": {"agree": 2, "disagree": 0}, "on_each_pair's_order": {"agree": 1, "disagree": 0}, "mean_difference": 0.085, "mean_absolute_difference_as_percent_of_the_mean_size": 2.2, "mean_absolute_difference_in_changes_between_members_as_percent_of_their_mean_size": 4.2}}}, {"quantity": "shift from the substrate's own line, of a surface atom that the species has changed, in eV", "methods_and_checks": ["Plane-wave PAW DFT in VASP 6.6.1, as the difference of total energies with and without a core hole, corrected on a surface for the hole's periodic images. Each functional takes the same structure, which r²SCAN+rVV10 in our DFT code relaxed, mostly from a learned potential's proposal. Each element's binding energies are tied to one measured line, so the functionals' agreement on their size shows little, and it's their changes between members that test them. The runs have a frozen core, and on our test molecules r²SCAN's 2p shifts of Al, Si, P and S were on average 6 to 7% larger than all-electron PySCF's, by up to 0.6 eV, and some metals' were off by as large a share or more. A small shift whose initial- and final-state parts nearly cancel can be off by a larger one. A member with unlike atoms of an element gives the sort that its note names. Unless the quantity names an element, that atom can be of another element from one member to the next, as the one that binds comes first. Outside metals each face has its own zero, its vacuum level, so a change of binding energy between faces includes that of their potentials, and spectra wouldn't show it as it stands. Members can differ in their site and coverage, and their own records have the known errors."], "members": [{"member": "bare monoclinic ZrO₂(-111)", "note": "3d5/2 of surface Zr bonded to 6 O, and to O of the species; its sort is unchecked against measurements", "r²SCAN": -0.16, "HSE06": -0.17, "PBEsol": -0.16}, {"member": "bare monoclinic HfO₂(-111)", "note": "4f7/2 of surface Hf bonded to 6 O, and to O of the species; its sort is unchecked against measurements", "r²SCAN": -0.17, "HSE06": -0.17, "PBEsol": -0.16}], "agreement": {"margin": 0.1, "all methods": {"on_each_member's_sign": {"agree": 2, "disagree": 0}, "on_each_pair's_order": {"agree": 0, "disagree": 0, "too_close_to_tell": 1}}, "HSE06 against r²SCAN": {"on_each_member's_sign": {"agree": 2, "disagree": 0}, "on_each_pair's_order": {"agree": 0, "disagree": 0, "too_close_to_tell": 1}, "mean_difference": -0.005, "mean_absolute_difference_as_percent_of_the_mean_size": 3.0, "mean_absolute_difference_in_changes_between_members_as_percent_of_their_mean_size": null}, "PBEsol against r²SCAN": {"on_each_member's_sign": {"agree": 2, "disagree": 0}, "on_each_pair's_order": {"agree": 0, "disagree": 0, "too_close_to_tell": 1}, "mean_difference": 0.005, "mean_absolute_difference_as_percent_of_the_mean_size": 3.0, "mean_absolute_difference_in_changes_between_members_as_percent_of_their_mean_size": null}}}]}